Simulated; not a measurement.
{"material": "NbN on 4H-SiC(0001)", "family": "contacts to silicon carbide", "design": {"semiconductor": "4H-SiC", "face": "(0001)", "contact": "NbN"}, "name": "NbN on 4H-SiC(0001)", "semiconductor": "4H-SiC", "semiconductor_face": "(0001)", "contact": "NbN", "contact_structure": "rock salt", "contact_space_group": "Fm-3m", "spin": "none, so any magnetic order is left out", "terminating_element": null, "segregated_element": null, "method": "Periodic cells of alternating semiconductor and contact, each with two interfaces and its own orientation of the contact, which takes the strain. The learned potential PET-MAD chose each cell's endings and arrangement. Our DFT code then relaxed all but the semiconductor's middle in r²SCAN (PAW, 480 eV). A barrier joins r²SCAN's Fermi level to the bulk's HSE06 band edges through the electrostatic potential in that middle, with spin–orbit coupling in the valence edge. It is the named face's, and the interface energy is the mean of that face's and the opposite one's. The interface energy is against the bulk semiconductor and a bulk supercell of the strained contact that is free to distort, at the chemical potentials given, which are in the middle of any range that is left free, and against the pure element for any added atoms. That supercell has the area in which the cell was searched, and is at least 8 Å thick. The interface energy with no reservoir has each cell at the potentials that favour it least, of those that the two crystals allow. A relaxation has settled once its forces are under 0.12 eV/Å and the next step promises under 0.03 eV, or once they are under 0.35 eV/Å and two steps have gained under 0.03 eV.", "check_against_measurements": {"summary": "This method failed its comparison with measurements on such contacts. Against 8 published barriers of cleanly laid or reacted contacts on bare 6H-SiC, it was 0.39 eV off (root mean square), and 0.18 eV too high on average. Seven more, on oxygen-covered 3C-SiC, were 0.71 eV too low. Over all 15, the difference between two contacts was 0.51 eV off, which is worse than the 0.41 eV of predicting none, and had the right sign in only 12 of 23 pairs that differ by 0.2 eV or more. Most compounds, and interface energies, are unchecked. The calculated gaps are 0.11 to 0.14 eV under the measured ones in Hara's thesis (Kyoto University). So these values are this method's, and aren't known to be a real contact's.", "properties": {}}, "notes": ["with one cell, the barrier is that of the arrangement found, and another search could give a different one", "on this polar face the barrier is rough, as the potential's slope in the semiconductor's middle is followed in a straight line to the face", "every interface is clean and at 0 K; the search lets the outer 3 to 4 Å of each crystal mix, which for a reactive metal can take up most or all of the contact, as that may be only 11 Å thick", "the search is short and can miss the lowest arrangement, and the barriers have no image lowering or band bending", "the k-mesh is shifted to leave out the zone's centre, so states at a band's very edge aren't sampled; a negative barrier means that the Fermi level lies in the band, and its size is rough", "VASP supplied the band edges' small steps from the k-mesh to the true extrema, and the spin–orbit shift", "the search could add or remove outer atoms, so the element that meets the contact needn't be the one that usually ends this face"], "electron_barrier_eV": 1.35, "hole_barrier_eV": 1.79, "hse06_band_gap_eV": 3.14, "interface_energy_J_per_m2": 0.31, "interface_energy_with_no_reservoir_J_per_m2": 0.67, "values_are": "means over the cells", "cells_without_a_result": 0, "barrier_standard_error_eV": 0.27, "barrier_standard_error_is": "from the 0.27 eV by which such a contact's cells usually scatter", "chemical_potentials_against_the_elements_eV": {"Si": -0.36, "C": -0.36, "Nb": -1.11, "N": -1.11}, "cells": [{"contact_face": "(111)", "contact_strains_percent": [-1.4, -1.4], "area_angstrom2": 24.6, "formula": "C27N15Nb14Si27", "electron_barrier_eV": 1.35, "hole_barrier_eV": 1.79, "interface_energy_J_per_m2": 0.31, "rough_electron_barrier_at_the_opposite_face_eV": 1.19, "k_mesh": [6, 6, 1], "largest_force_eV_per_angstrom": 0.254, "relaxation_settled": true, "thickest_mixed_layer_angstrom": 0.0, "contact_atoms": 29, "contact_atoms_over_3.6_angstrom_from_the_semiconductors": 18, "structure_from_the_learned_potential": {"lattice_angstrom": [[0.0, 5.327, 0.0], [-4.614, -2.664, 0.0], [0.006, -1.717, 35.531]], "species": ["Nb", "Nb", "Nb", "N", "N", "N", "Nb", "Nb", "C", "C", "C", "Si", "Si", "Si", "C", "C", "C", "Si", "Si", "Si", "C", "C", "C", "Si", "Si", "Si", "C", "C", "C", "Si", "Si", "Si", "C", "C", "C", "Si", "Si", "Si", "C", "C", "C", "Si", "Si", "Si", "C", "C", "C", "Si", "Si", "Si", "C", "C", "C", "Si", "Si", "Si", "C", "C", "C", "Si", "Si", "Si", "N", "N", "N", "Nb", "Nb", "Nb", "N", "N", "N", "Nb", "Nb", "Nb", "N", "N", "N", "Nb", "Nb", "Nb", "N", "N", "N"], "cartesian_positions_angstrom": [[-1.518, 2.733, -14.378], [-4.581, 2.604, -14.377], [-3.148, -0.006, -14.377], [-4.574, -0.953, -13.172], [-1.621, -0.897, -13.159], [-3.048, 1.847, -13.163], [-1.542, 0.89, -12.097], [-0.004, 3.549, -12.083], [-0.047, 5.298, -10.415], [-3.079, 0.051, -10.414], [-1.494, 2.638, -10.414], [-3.077, 1.822, -9.759], [-4.574, -0.914, -9.759], [-1.582, 4.415, -9.759], [-4.602, -0.898, -7.874], [-3.076, 1.788, -7.874], [-1.552, 4.43, -7.875], [-4.615, 0.886, -7.251], [-1.538, 0.885, -7.25], [-3.076, 3.549, -7.223], [-1.538, 0.887, -5.356], [-3.076, -1.776, -5.34], [-4.613, 0.887, -5.356], [-4.615, -0.888, -4.723], [-1.536, 4.44, -4.723], [-3.076, 1.773, -4.723], [-4.614, -0.888, -2.836], [-1.538, 4.44, -2.836], [-3.076, 1.776, -2.836], [-3.076, 0.0, -2.205], [0.0, 0.0, -2.205], [-1.538, 2.664, -2.205], [-3.076, 0.0, -0.312], [0.0, 0.0, -0.312], [-1.538, 2.664, -0.312], [-4.614, -0.888, 0.312], [-1.538, 4.44, 0.312], [-3.076, 1.776, 0.312], [-4.614, -0.888, 2.199], [-1.538, 4.44, 2.199], [-3.076, 1.776, 2.199], [-1.538, 0.888, 2.83], [-3.076, -1.776, 2.83], [-4.614, 0.888, 2.83], [-1.538, 0.89, 4.726], [-3.076, -1.775, 4.727], [-4.613, 0.89, 4.727], [-4.614, -0.886, 5.349], [-1.538, 4.441, 5.346], [-3.075, 1.777, 5.35], [-3.075, 1.778, 7.244], [-1.538, 4.441, 7.237], [-4.613, -0.886, 7.243], [-4.617, 2.663, 7.867], [-1.537, 2.67, 7.868], [-3.072, -0.0, 7.868], [-4.619, 2.663, 9.768], [-1.537, 2.675, 9.769], [-3.069, -0.001, 9.768], [-4.612, -0.886, 10.366], [-1.536, 4.445, 10.417], [-3.075, 1.778, 10.365], [-4.61, -0.882, 12.102], [-1.535, 4.447, 12.161], [-3.078, 1.783, 12.102], [-1.537, 0.966, 13.335], [-4.569, 0.856, 13.309], [-3.109, -1.805, 13.308], [-4.657, 2.609, 14.615], [-1.533, 2.82, 14.635], [-3.029, -0.055, 14.624], [-4.669, -0.908, 15.743], [-1.531, 4.534, 16.03], [-3.016, 1.764, 15.738], [-3.18, 3.52, 17.127], [-4.499, 0.855, 17.127], [-1.54, 1.085, 17.22], [-1.53, 2.893, 18.445], [-2.942, -0.042, 18.434], [-4.744, 2.631, 18.431], [-4.613, -0.836, 19.706], [-1.534, 4.506, 19.937], [-3.072, 1.828, 19.725]]}, "structure_relaxed_in_r2scan": {"lattice_angstrom": [[0.0, 5.327, 0.0], [-4.614, -2.664, 0.0], [-0.009, -1.605, 35.527]], "species": ["Nb", "Nb", "Nb", "N", "N", "N", "Nb", "Nb", "C", "C", "C", "Si", "Si", "Si", "C", "C", "C", "Si", "Si", "Si", "C", "C", "C", "Si", "Si", "Si", "C", "C", "C", "Si", "Si", "Si", "C", "C", "C", "Si", "Si", "Si", "C", "C", "C", "Si", "Si", "Si", "C", "C", "C", "Si", "Si", "Si", "C", "C", "C", "Si", "Si", "Si", "C", "C", "C", "Si", "Si", "Si", "N", "N", "N", "Nb", "Nb", "Nb", "N", "N", "N", "Nb", "Nb", "Nb", "N", "N", "N", "Nb", "Nb", "Nb", "N", "N", "N"], "cartesian_positions_angstrom": [[-1.484, 2.792, -14.417], [-4.577, 2.568, -14.386], [-3.17, -0.022, -14.362], [-4.62, -0.954, -13.2], [-1.622, -0.89, -13.149], [-3.007, 1.835, -13.227], [-1.539, 0.892, -12.098], [0.025, 3.568, -12.072], [-0.042, 5.301, -10.414], [-3.08, 0.052, -10.412], [-1.49, 2.638, -10.411], [-3.072, 1.818, -9.768], [-4.579, -0.908, -9.766], [-1.573, 4.419, -9.769], [-4.598, -0.9, -7.873], [-3.079, 1.79, -7.874], [-1.55, 4.438, -7.871], [-4.616, 0.885, -7.255], [-1.539, 0.892, -7.252], [-3.073, 3.55, -7.224], [-1.541, 0.886, -5.352], [-3.074, -1.772, -5.337], [-4.612, 0.886, -5.356], [-4.616, -0.888, -4.725], [-1.533, 4.439, -4.724], [-3.077, 1.778, -4.725], [-4.614, -0.888, -2.836], [-1.538, 4.44, -2.836], [-3.076, 1.776, -2.836], [-3.076, 0.0, -2.205], [0.0, 0.0, -2.205], [-1.538, 2.664, -2.205], [-3.076, 0.0, -0.312], [0.0, 0.0, -0.312], [-1.538, 2.664, -0.312], [-4.614, -0.888, 0.312], [-1.538, 4.44, 0.312], [-3.076, 1.776, 0.312], [-4.614, -0.888, 2.199], [-1.538, 4.44, 2.199], [-3.076, 1.776, 2.199], [-1.538, 0.888, 2.83], [-3.076, -1.776, 2.83], [-4.614, 0.888, 2.83], [-1.536, 0.882, 4.724], [-3.075, -1.78, 4.723], [-4.613, 0.885, 4.724], [-4.613, -0.891, 5.352], [-1.537, 4.434, 5.354], [-3.073, 1.772, 5.351], [-3.073, 1.765, 7.239], [-1.531, 4.437, 7.241], [-4.617, -0.89, 7.239], [-4.608, 2.66, 7.874], [-1.54, 2.662, 7.878], [-3.074, -0.01, 7.874], [-4.612, 2.655, 9.768], [-1.538, 2.655, 9.776], [-3.078, -0.008, 9.768], [-4.61, -0.9, 10.387], [-1.538, 4.438, 10.385], [-3.079, 1.764, 10.388], [-4.589, -0.889, 12.13], [-1.534, 4.423, 12.13], [-3.101, 1.775, 12.13], [-1.536, 0.962, 13.383], [-4.692, 0.82, 13.309], [-3.009, -1.843, 13.323], [-4.599, 2.608, 14.529], [-1.52, 2.794, 14.704], [-3.104, -0.058, 14.555], [-4.675, -0.951, 15.801], [-1.519, 4.643, 15.946], [-3.026, 1.749, 15.731], [-3.139, 3.613, 17.092], [-4.534, 0.938, 17.086], [-1.584, 1.116, 17.268], [-1.549, 3.032, 18.429], [-2.99, 0.036, 18.498], [-4.714, 2.69, 18.45], [-4.632, -0.742, 19.676], [-1.533, 4.617, 19.949], [-3.068, 1.936, 19.726]]}}], "notes_on_the_results": {"notes": ["at this strain the contact's ideal crystal is unstable, and distorts in the cell as it does in the bulk; the interface energy is rough, since a thin film needn't distort just as that bulk does, and each 0.03 eV an atom between them is worth about 0.3 J/m², or 28% of a typical 1 J/m²", "the search could add or remove atoms at the chemical potentials given, as if from a reservoir, and the interface energy includes what that gained; had the two crystals been their only source, with pure elements left over, the same cells would give 0.67 J/m², or less if those elements reacted in turn"]}, "run_times": ["structure search with the learned potential PET-MAD, 2 runs (83 to 193 atoms): 699 to 799 s each on 16 vCPUs (AMD EPYC, Intel Xeon).", "r²SCAN relaxation in our DFT code (83 atoms): 140 s on 16 vCPUs (AMD EPYC).", "r²SCAN single point in our DFT code (83 atoms): 111 s on 16 vCPUs (AMD EPYC).", "relaxation of the strained bulk contact with the learned potential PET-MAD (2 atoms): 10 s on 4 vCPUs (Intel Xeon).", "relaxations of a shaken bulk supercell with the learned potential PET-MAD (24 atoms): 22 s on 16 vCPUs (Intel Xeon).", "r²SCAN relaxation of a bulk supercell of the contact in our DFT code (24 atoms): 58 s on 16 vCPUs (AMD EPYC).", "r²SCAN single point of a bulk supercell of the contact in our DFT code, 2 runs (24 atoms): 12 to 36 s each on 16 vCPUs (Intel Xeon).", "r²SCAN single points of the bulk references in our DFT code (2 atoms): 8 s on 16 vCPUs (Intel Xeon)."]}